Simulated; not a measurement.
{"formula": "LaS", "space_group": "Fm-3m", "property": "the optical frequencies, with the atoms that move in each", "method": {"name": "lattice dynamics at Γ, starting from the crystal as relaxed in HSE06", "program": "our DFT code", "run_in": "HSE06", "as_run": ["Our DFT code calculated the vibrations at Γ from displacements in HSE06, for the relaxed crystal. No second code here has checked a metal's vibrations in a hybrid."], "in_general": "The harmonic frequencies at the zone centre of the primitive cell are calculated in the ground state's own method and magnetic order, for a metal or an insulator. They leave out the longitudinal shift, anharmonicity and the rest of the zone, so they can't show that a crystal is stable. Against 15 or more crystals' measurements, r²SCAN's and HSE06's highest frequency was typically 2 or 3% off, more if soft. Our DFT code gives the force constants, or VASP the forces on displaced atoms, from which our own scripts take them. The scripts impose the crystal's symmetry and the acoustic sum rule, and find the modes."}, "notes": ["Our DFT code calculated the vibrations at Γ from displacements in HSE06, for the relaxed crystal. No second code here has checked a metal's vibrations in a hybrid."], "structure": {"cell": {"a": 5.859}, "sites": [["La", "4a", 0, 0, 0], ["S", "4b", 0.5, 0.5, 0.5]], "relaxed_in": "HSE06", "starting_structure": "a measured one from the Crystallography Open Database"}, "values": {"lowest_optical_vibration_at_Γ_in_cm⁻¹": 264, "highest_vibration_at_Γ_without_the_longitudinal_shift_in_cm⁻¹": 264}, "notes_on_the_results": {"notes": ["Optical vibrations at Γ in cm⁻¹: 264 (×3). Its kinetic energy is 81% S and 19% La.", "Each element's frequency in cm⁻¹, if one of its atoms moved in every primitive cell, all in step, with the other atoms held, as a root mean square over sites and directions: La 114 and S 238. The root mean square of all the frequencies at Γ, with the three acoustic ones as zero, is 186 cm⁻¹."]}, "run_times": {"this_calculation": ["Our DFT code, HSE06 finite-difference Γ-point phonons with their ground state (2 atoms, 16×16×16 k-mesh): 2.2 min on 32 vCPUs (Intel Xeon).", "Our DFT code, r²SCAN single point with band energies (2 atoms, 1,024 k-points, bands at 145 k-points): 4 s on 4 vCPUs (AMD EPYC).", "Together these used 71 vCPU-minutes."]}}